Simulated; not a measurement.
{"case": "B in place of Si at the interface of Ti(0001) on 4H-SiC(0001)", "method": "The results below are calculated by density functional theory, and not measured. Each follows the name of its functional. The learned potential PET-MAD relaxed 62 starting structures. From its lowest and displacements of the best, r²SCAN in our DFT code (PAW, 500 eV, Gaussian smearing of 0.1 eV) relaxed 13 to 0.02 eV/Å on a shifted 4×4 k-mesh, and gave the listed sites' values on 8×8. The slab has a dipole correction. Its two ends are held, at the distance that PET-MAD's relaxation or else the clean cell gave, unless r²SCAN's stress across it was over 0.3 GPa and so reset that. HSE06, also in our DFT code, ran on the whole cell at r²SCAN's structures. Its value is its difference from r²SCAN on 5×5, added to r²SCAN's. Taking that on 4×4 instead moves the energies and shifts that are given by up to 0.01 eV. For 3 of HSE06's sites our DFT code warned that a state with a gap or unpaired electrons might lie lower, which wasn't pursued. Band edges are the bulk crystal's in the same functional, placed in the cell by the potential at its atoms. For the lower density, only each region's lowest site, and any undistorted rival of a distorted one, were relaxed again by r²SCAN in a wider cell, with spin where they had it and values on 3×3. The meshes leave a change of under about 0.03 eV between the densities unresolved. A site has spin only where a moment is given. Nothing has spin–orbit coupling.", "check_against_measurements": "Too few measurements were found to check this method on compounds: r²SCAN missed 5 measured shifts of the barrier, all but one by hydrogen at an unknown density, by 0.06 eV (root mean square), against 0.14 eV for guessing no change. At contacts on Si and Ge the same method failed its checks of both segregation energies and shifts. No measurement tested a segregation or partition energy at a contact on a compound, which site is lowest, the barriers themselves, or any value in HSE06 or at the lower density.", "numerical_checks": "In 24 cases at contacts, r²SCAN single points in VASP came within 0.08 eV of our DFT code's for one segregation energy each and any shift, and a finer k-mesh moved those by up to 0.04 eV. A longer search found no lower site for that energy but for a form of Se in Si that only a dense sheet can take. A slab thinner by a fifth moved four dopants' energies at one contact by up to 0.07 eV from the semiconductor's interior and 0.13 eV from the metal's.", "limits": "This is one ordered interface at 0 K, with one dopant atom in each cell. It has no steps, dislocations, vacancies, clusters or second phases, which can dominate a real sample, and nothing tests whether so much of the dopant would dissolve.", "interface": "Calculated figures here are r²SCAN's, unless another method is named. Ti (hcp, space group P6_3/mmc, with a = 2.93 and c = 4.64 Å before straining) is laid with its (0001) face on 4H-SiC(0001), and its [1 0 −1 0] direction along the semiconductor's [1 0 −1 0]. The semiconductor has r²SCAN's own lattice, and the contact is strained to fit it, by +4.9% both along that direction and across it. That leaves it under a mean tension of 5.9 GPa, which a relaxed film lacks. That stress lowers a dopant's energy inside the contact by about 0.18 eV for each 5 Å³ that it adds, and does the opposite for one that shrinks the crystal. This orientation was picked because it fits a small cell, and needn't be the one in which a real film grows. The 4H-SiC ends in a plane of 4 Si. The next plane has 4 Ti, and the one over it 4 Ti. The bonds from the semiconductor to the contact, up to 1.2 times the sum of the covalent radii, are 12 Si–Ti of 2.66 Å and 4 C–Ti of 2.61 Å. The slab has 23 Å of the semiconductor under 16 Å of the contact. The contact's far face is held on the strained crystal's sites, and is covered by 4 hydrogen atoms, since it turned magnetic when bare. Hydrogen closes every bond of the semiconductor's far face. A thick or doped crystal would screen the semiconductor's polarisation, but this slab doesn't, so an electron's energy falls by 0.025 eV for each Å of depth. The learned potential PET-MAD searched over where the contact begins and how the two lie, with single atoms of Ti added or removed, and r²SCAN relaxed 3 of its lowest structures. The lowest of those was taken. Short anneals with that potential then found no lower arrangement of the same atoms. The search may have missed a lower structure, and kept only abrupt ones, so any mixing or further reaction of the two crystals is left out. The structure wasn't compared with a measured one.", "definitions": "The segregation energy is that of the cell with B on the lowest site found at the interface, less that with it on the lowest found in one side's interior, both in place of Si. It is negative where the dopant prefers the interface, which reaches from about 3.7 Å under the boundary to 4.3 Å over it. The boundary is the height at which 4H-SiC, below, meets Ti. The energies in sites count from that lowest site at the interface. Every cell is neutral and has one dopant, so in an interior too the dopants form a sheet. Its carriers can pass to the other side, 1 to 2 nm away, so that reference isn't a bulk crystal's at a set Fermi level. The shift is the doped cell's barrier for electrons less the clean cell's, from the electrostatic potential at the deep atoms of each side, so that it includes any band bending in the first 1 to 2 nm. The barrier for holes changes by as much the other way. A barrier lies between the Fermi level and a band edge of bulk 4H-SiC, and is negative where the Fermi level is in that band. It wasn't tried in place of C or Ti or as an interstitial, where it may lie lower.", "warnings": ["Inside 4H-SiC the dopant trades some charge with Ti, which lowers that reference by an amount that depends on its depth and density.", "Some of these results are doubtful; see the notes after them."], "dopant_density_in_1e14_per_cm2": 3.05, "segregation_energy_eV": {"from the interior of 4H-SiC": {"r2SCAN": -2.04, "HSE06": -2.33}}, "electron_barrier_shift_eV": {"r2SCAN": 0.06, "HSE06": 0.03}, "lowest_site_at_the_interface": {"relaxed_in": "r2SCAN", "place": "the first atomic layer of 4H-SiC", "sort": "in place of Si", "height_over_the_boundary_A": -1.2, "neighbours": "3 C at 1.71 Å and 3 Ti at 2.56 Å", "replaces_atom": 60}, "barriers_eV": {"r2SCAN": {"clean": {"for electrons": 0.95, "for holes": 1.65}, "doped": {"for electrons": 1.01, "for holes": 1.59}}, "HSE06": {"clean": {"for electrons": 1.06, "for holes": 2.08}, "doped": {"for electrons": 1.09, "for holes": 2.05}}}, "at_a_lower_density_in_r2SCAN": {"dopant_density_in_1e14_per_cm2": 0.76, "segregation_energy_eV": {"from the interior of 4H-SiC": -1.15}, "electron_barrier_shift_eV": 0.03, "neighbours_at_the_interface": "3 C at 1.69 Å and 3 Ti at 2.59 Å"}, "sites": [{"relaxed_in": "r2SCAN", "place": "the interior of 4H-SiC", "sort": "in place of Si", "height_over_the_boundary_A": -13.5, "neighbours": "4 C at 1.72 to 1.81 Å", "replaces_atom": 38, "counts_as_the_interface": false, "energy_eV": {"r2SCAN": 2.16}, "raises_the_upper_ends_levels_against_the_lowers_by_eV": {"r2SCAN": -2.11}}, {"relaxed_in": "r2SCAN", "place": "the interior of 4H-SiC", "sort": "in place of Si", "height_over_the_boundary_A": -11.0, "neighbours": "4 C at 1.75 to 1.79 Å", "replaces_atom": 40, "counts_as_the_interface": false, "energy_eV": {"r2SCAN": 2.04, "HSE06": 2.33}, "raises_the_upper_ends_levels_against_the_lowers_by_eV": {"r2SCAN": -2.04}}, {"relaxed_in": "r2SCAN", "place": "the fifth atomic layer of 4H-SiC", "sort": "in place of Si", "height_over_the_boundary_A": -6.0, "neighbours": "4 C at 1.76 to 1.81 Å", "replaces_atom": 56, "counts_as_the_interface": false, "energy_eV": {"r2SCAN": 1.6}, "raises_the_upper_ends_levels_against_the_lowers_by_eV": {"r2SCAN": -1.88}}, {"relaxed_in": "r2SCAN", "place": "the third atomic layer of 4H-SiC", "sort": "in place of Si", "height_over_the_boundary_A": -3.6, "neighbours": "4 C at 1.76 to 1.80 Å", "replaces_atom": 58, "counts_as_the_interface": true, "energy_eV": {"r2SCAN": 1.18, "HSE06": 1.26}, "electron_barrier_shift_eV": {"r2SCAN": 1.17, "HSE06": 1.23}}, {"relaxed_in": "r2SCAN", "place": "the first atomic layer of 4H-SiC", "sort": "in place of Si", "height_over_the_boundary_A": -1.2, "neighbours": "3 C at 1.71 Å and 3 Ti at 2.56 Å", "replaces_atom": 60, "counts_as_the_interface": true, "energy_eV": {"r2SCAN": 0.0, "HSE06": 0.0}, "electron_barrier_shift_eV": {"r2SCAN": 0.06, "HSE06": 0.03}}], "change_in_an_electrons_potential_energy": {"about": "In r²SCAN, with the dopant on that lowest site: the median over the other atoms in slices of 4 Å, against the deep atoms of 4H-SiC.", "height_over_the_boundary_A": [-24, -22, -18, -14, -10, -6, -2, 2, 7, 10, 13, 17], "eV": [0.0, 0.0, 0.0, 0.0, 0.0, 0.01, -0.07, -0.07, -0.04, -0.06, -0.06, -0.06]}, "structures": {"about": "Cartesian positions in Å, both relaxed in r²SCAN. The doped one has the lowest site at the interface, and began from PET-MAD's relaxed structure. Atoms count from 1.", "cell": [[6.1552, 0.0, 0.0], [-3.0776, 5.3306, 0.0], [0.0, 0.0, 55.9466]], "boundary_z": 31.84, "held_atoms": [1, 2, 9, 10, 17, 18, 25, 26, 33, 34, 35, 36, 100, 101, 105, 106, 110, 111, 115, 116, 117, 118, 119, 120], "clean": ["C 6.144 0.008 7.600", "Si 1.528 4.450 8.190", "C 1.528 4.450 10.075", "Si -0.011 3.562 10.710", "C -0.011 3.562 12.601", "Si 1.528 4.450 13.229", "C 1.528 4.450 15.113", "Si 6.144 0.008 15.748", "C 4.606 2.673 7.600", "Si 3.067 1.785 8.190", "C 3.067 1.785 10.075", "Si 1.528 0.896 10.710", "C 1.528 0.897 12.601", "Si 3.067 1.785 13.229", "C 3.067 1.785 15.113", "Si 4.606 2.674 15.748", "C 3.067 0.008 7.600", "Si -1.550 4.450 8.190", "C -1.550 4.450 10.075", "Si 3.067 3.562 10.710", "C 3.067 3.562 12.601", "Si -1.550 4.450 13.229", "C -1.550 4.450 15.113", "Si 3.067 0.008 15.748", "C 1.528 2.673 7.600", "Si -0.011 1.785 8.190", "C -0.011 1.785 10.075", "Si 4.606 0.896 10.710", "C 4.606 0.897 12.601", "Si -0.011 1.785 13.229", "C -0.011 1.785 15.113", "Si 1.528 2.674 15.748", "H 6.144 0.008 6.500", "H 4.606 2.673 6.500", "H 3.067 0.008 6.500", "H 1.528 2.673 6.500", "C 6.145 0.009 17.639", "Si 1.528 4.451 18.267", "C 1.529 4.451 20.152", "Si -0.010 3.562 20.786", "C 4.606 2.674 17.639", "Si 3.067 1.785 18.267", "C 3.067 1.786 20.152", "Si 1.529 0.897 20.786", "C 3.067 0.008 17.639", "Si -1.549 4.451 18.267", "C -1.549 4.451 20.152", "Si 3.067 3.562 20.786", "C 1.528 2.674 17.639", "Si -0.011 1.785 18.267", "C -0.010 1.786 20.152", "Si 4.606 0.897 20.786", "C -0.010 3.562 22.677", "Si 1.529 4.451 23.305", "C 1.530 4.451 25.190", "Si 6.146 0.009 25.825", "C 6.147 0.009 27.717", "Si 1.531 4.451 28.342", "C 1.532 4.451 30.221", "Si -0.007 3.562 30.856", "C 4.607 0.897 22.677", "Si -0.010 1.786 23.305", "C -0.009 1.786 25.190", "Si 1.530 2.674 25.825", "C 1.530 2.674 27.717", "Si -0.008 1.786 28.342", "C -0.007 1.786 30.221", "Si 4.610 0.897 30.856", "Ti 4.614 2.675 35.059", "Ti 3.082 1.785 37.312", "Ti -1.547 4.452 32.831", "Ti 3.076 0.009 35.059", "Ti -1.534 4.451 37.312", "Ti -0.008 1.787 32.831", "C 3.068 3.562 22.677", "Si -1.549 4.451 23.305", "C -1.548 4.451 25.190", "Si 3.068 0.009 25.825", "C 3.069 0.009 27.717", "Si -1.547 4.451 28.342", "C -1.546 4.451 30.221", "Si 3.071 3.562 30.856", "C 1.529 0.897 22.677", "Si 3.068 1.786 23.305", "C 3.068 1.786 25.190", "Si 4.607 2.674 25.825", "C 4.608 2.674 27.717", "Si 3.069 1.786 28.342", "C 3.071 1.786 30.221", "Si 1.532 0.897 30.856", "Ti 1.537 2.675 35.059", "Ti 0.005 1.785 37.312", "Ti 1.531 4.452 32.831", "Ti 6.153 0.009 35.059", "Ti 1.543 4.451 37.312", "Ti 3.069 1.787 32.831", "Ti 0.003 0.012 39.539", "Ti 1.542 4.457 41.777", "Ti -0.004 0.022 43.997", "Ti 1.534 4.468 46.282", "Ti -0.005 0.026 48.515", "Ti -1.536 2.678 39.539", "Ti 3.081 1.792 41.777", "Ti -1.543 2.688 43.997", "Ti 3.073 1.803 46.282", "Ti -1.544 2.692 48.515", "Ti 3.080 0.012 39.539", "Ti -1.536 4.457 41.777", "Ti 3.073 0.022 43.997", "Ti -1.544 4.468 46.282", "Ti 3.073 0.026 48.515", "Ti 1.542 2.678 39.539", "Ti 0.003 1.792 41.777", "Ti 1.535 2.688 43.997", "Ti -0.005 1.803 46.282", "Ti 1.534 2.692 48.515", "H 3.073 3.580 49.447", "H 4.612 0.915 49.447", "H -0.005 3.580 49.447", "H 1.534 0.915 49.447"], "doped": ["C 6.144 0.008 7.816", "Si 1.528 4.450 8.406", "C 1.529 4.450 10.291", "Si -0.010 3.562 10.926", "C -0.009 3.562 12.817", "Si 1.530 4.450 13.445", "C 1.530 4.450 15.330", "Si 6.147 0.008 15.964", "C 4.606 2.673 7.816", "Si 3.067 1.785 8.406", "C 3.067 1.785 10.291", "Si 1.529 0.896 10.926", "C 1.529 0.896 12.817", "Si 3.068 1.785 13.445", "C 3.069 1.785 15.329", "Si 4.608 2.673 15.964", "C 3.067 0.008 7.816", "Si -1.550 4.450 8.406", "C -1.549 4.450 10.291", "Si 3.068 3.562 10.926", "C 3.068 3.562 12.817", "Si -1.548 4.450 13.445", "C -1.547 4.450 15.329", "Si 3.069 0.008 15.964", "C 1.528 2.673 7.816", "Si -0.011 1.785 8.406", "C -0.010 1.785 10.291", "Si 4.606 0.896 10.926", "C 4.607 0.896 12.817", "Si -0.009 1.785 13.445", "C -0.009 1.785 15.329", "Si 1.530 2.673 15.964", "H 6.144 0.008 6.716", "H 4.606 2.673 6.716", "H 3.067 0.008 6.716", "H 1.528 2.673 6.716", "C 6.148 0.008 17.855", "Si 1.531 4.450 18.483", "C 1.532 4.450 20.367", "Si -0.006 3.562 21.003", "C 4.609 2.673 17.855", "Si 3.070 1.785 18.482", "C 3.071 1.785 20.367", "Si 1.533 0.897 21.001", "C 3.070 0.008 17.855", "Si -1.546 4.450 18.483", "C -1.545 4.450 20.368", "Si 3.071 3.562 21.001", "C 1.531 2.673 17.855", "Si -0.007 1.785 18.482", "C -0.006 1.785 20.367", "Si 4.610 0.897 21.001", "C -0.005 3.562 22.896", "Si 1.536 4.451 23.520", "C 1.538 4.452 25.405", "Si 6.151 0.008 26.056", "C 6.152 0.009 27.966", "Si 1.523 4.443 28.572", "C 1.435 4.393 30.465", "B -0.003 3.562 30.878", "C 4.611 0.897 22.892", "Si -0.005 1.783 23.520", "C -0.004 1.782 25.405", "Si 1.532 2.676 26.034", "C 1.531 2.677 27.920", "Si -0.003 1.801 28.572", "C -0.003 1.902 30.466", "Si 4.593 0.909 30.993", "Ti 4.633 2.683 35.105", "Ti 3.077 1.786 37.337", "Ti -1.466 4.407 32.803", "Ti 3.077 -0.011 35.105", "Ti -1.551 4.458 37.322", "Ti -0.001 1.871 32.804", "C 3.072 3.562 22.892", "Si -1.546 4.451 23.520", "C -1.546 4.452 25.405", "Si 3.074 0.005 26.034", "C 3.074 0.003 27.920", "Si -1.529 4.443 28.572", "C -1.442 4.393 30.467", "Si 3.074 3.539 30.992", "C 1.534 0.897 22.892", "Si 3.073 1.785 23.519", "C 3.074 1.785 25.404", "Si 4.616 2.676 26.034", "C 4.618 2.677 27.920", "Si 3.075 1.785 28.506", "C 3.075 1.786 30.363", "Si 1.556 0.910 30.992", "Ti 1.522 2.682 35.106", "Ti 0.001 1.773 37.322", "Ti 1.462 4.406 32.803", "Ti 6.152 0.008 35.051", "Ti 1.551 4.458 37.322", "Ti 3.077 1.785 32.955", "Ti -0.001 0.013 39.563", "Ti 1.534 4.459 41.786", "Ti -0.010 0.024 44.003", "Ti 1.534 4.469 46.282", "Ti -0.005 0.026 48.515", "Ti -1.541 2.678 39.557", "Ti 3.074 1.794 41.789", "Ti -1.548 2.689 44.005", "Ti 3.073 1.803 46.282", "Ti -1.544 2.692 48.515", "Ti 3.076 0.013 39.557", "Ti -1.542 4.459 41.786", "Ti 3.068 0.025 44.005", "Ti -1.544 4.469 46.282", "Ti 3.073 0.026 48.515", "Ti 1.538 2.678 39.557", "Ti -0.004 1.795 41.786", "Ti 1.530 2.689 44.005", "Ti -0.005 1.803 46.282", "Ti 1.534 2.692 48.515", "H 3.073 3.580 49.447", "H 4.612 0.915 49.447", "H -0.005 3.580 49.447", "H 1.534 0.915 49.447"]}, "notes_on_the_results": {"warnings": ["The clean cell has a built-in field, so its band edges are followed to the boundary, and in r²SCAN its barriers change by 0.02 eV for each Å by which that is placed differently.", "In r²SCAN a site about halfway to the interior of 4H-SiC differs from the like site there by −0.43 eV, so that reference depends on its depth or its neighbours.", "In r²SCAN the segregation energy from 4H-SiC changes by +0.89 eV at the lower density, so the main value isn't a lone dopant's."]}, "run_times": ["r²SCAN relaxation in our DFT code, 15 runs (120 atoms): 114 to 574 s each on 16 vCPUs (AMD EPYC).", "search of the dopant's sites with the learned potential PET-MAD (120 atoms): 152 s on 16 vCPUs (AMD EPYC).", "r²SCAN single point in our DFT code, 18 runs (120 atoms): 85 to 396 s each on 16 vCPUs (AMD EPYC).", "HSE06 single point in our DFT code, 7 runs (120 atoms): 197 to 607 s each on 32 vCPUs (AMD EPYC, Intel Xeon).", "run in our DFT code that needed a larger machine (120 atoms): 337 s on 32 vCPUs (AMD EPYC).", "run in our DFT code that needed a larger machine (120 atoms): 776 s on 60 vCPUs (Intel Xeon).", "HSE06 single point in our DFT code (120 atoms): 309 s on 60 vCPUs (AMD EPYC).", "r²SCAN relaxation in our DFT code, 3 runs (480 atoms): 293 to 917 s each on 32 vCPUs (AMD EPYC).", "r²SCAN single point in our DFT code, 3 runs (480 atoms): 290 to 1,244 s each on 32 vCPUs (AMD EPYC).", "r²SCAN band edges of a bulk crystal in our DFT code, 2 runs (8 atoms): 7 s each on 16 vCPUs (AMD EPYC).", "HSE06 band edges of a bulk crystal in our DFT code (8 atoms): 13 s on 16 vCPUs (AMD EPYC)."]}